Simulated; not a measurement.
{"title": "First ligand exchange, on hydroxylated anatase TiO₂(001), with 4.7 terminal OH per nm²: GaMe₃ binds at O–H and loses Me as CH₄", "sort": "first ligand exchange", "process": "Steps of this sort occur in a precursor's half-cycle of atomic layer deposition. These molecules and this surface are one of many combinations that were calculated for comparison, and need not be a working process.", "equation": "O–H* + GaMe₃ → O–GaMe₂* + CH₄", "notation": "A star marks what is bound to the surface. Me is methyl.", "surface": "hydroxylated anatase TiO₂(001), with 4.7 terminal OH per nm²", "molecules": ["GaMe₃, trimethylgallium (TMGa)", "CH₄, methane"], "series": [{"series": "on several surfaces: GaMe₃ binds at X–H and loses Me as CH₄", "what_changes": "the surface", "here": "hydroxylated anatase TiO₂(001), with 4.7 terminal OH per nm²"}, {"series": "on hydroxylated anatase TiO₂(001), with 4.7 terminal OH per nm²: MMe₃ binds at O–H and loses Me as CH₄", "what_changes": "the central atom M", "here": "Ga"}], "method": {"slab": "The slab was cut from the bulk crystal, with 4 trilayers, of which the lowest 2 are held. Split water has opened every third row of its Ti–O–Ti bridges, at places that were sought with the learned potential PET-MAD and ranked in r²SCAN+rVV10. Its back has the same ending, which is held too. The cell has r²SCAN+rVV10's own lattice constants. The spacing of the opened rows is this cell's, and the slab leaves out the real clean face's reconstruction. One OH in six gives no hydrogen bond. For this record DFT relaxed all but the 63 held atoms of the slab's 126 (Ti₃₆H₁₂O₇₈), in a periodic cell of 11.33 by 11.33 Å at 90° (1.28 nm²) that is 27.5 Å high.", "dft": "Plane-wave PAW DFT in our DFT code, with a cutoff of 540 eV (around which the plane waves fade out), a 2×2 mesh of k-points shifted from Γ by 0.5 and 0.5 of a step, Gaussian smearing of 0.01 eV and a dipole correction. Each gas is one molecule in a box, at the same cutoff. Structures were converged on r²SCAN+rVV10's own forces, to 0.03 eV/Å unless a doubt says otherwise, by our optimiser, in which a learned potential only chooses the next point. Each energy is then a single point with a search for lower electronic states, magnetic ones included. The values in HSE06-D3(BJ), rev-vdW-DF2, RPBE and ωB97M-V are such single points on r²SCAN+rVV10's structures, and not those methods' own minima or saddles. RPBE has no dispersion term, so can put a state that dispersion binds, as it does a large adsorbed molecule, far too high.", "search": "Paths were searched with the potential PET-MAD (PET-MAD-S 1.6, learned from r²SCAN without spin), with D3(BJ) added. From 26 choices of reacting atoms it relaxed 198 poses with the bonds half made, tried to climb from 32 of them to saddles, and drove the bonds from 20 other starts, and found 48 paths, repeats included. The choices were of these sorts: at an OH bonded to one Ti, with that group's own hydrogen; at an OH bonded to one Ti, with the proton of a neighbour, an OH bonded to one Ti; at an OH bonded to one Ti, with that group's own hydrogen, from a start that also touches an OH bonded to one Ti; at an OH bonded to one Ti, with that group's own hydrogen, from a start that also touches an O atom bonded to three Ti. A second learned potential made 192 further searches for saddles and relaxed 200 poses of the adsorbed gas. The path that is given began as the second potential's proposal. 10 of the lowest paths were then tried in DFT. The record gives one that runs downhill from the gas if there is one, and otherwise the lowest, preferring those without side reactions. Each saddle has a negative curvature in DFT, and was followed down on both sides. A lower path, or another reaction altogether, may exist. Any barrier between the gas and the path's start wasn't searched for in DFT.", "zero_point_terms": "They are harmonic, from the vibrations of 19 atoms at and around the reacting bonds, with all the others held. Each is for r²SCAN+rVV10's own states, and needn't suit a method whose value is between others.", "warnings": "The optimiser's points go through the program's interface for dynamics, which can warn of a trajectory's energy whenever the search jumps to an unrelated structure. A real change of electronic state at a given structure shows against its single point, and is then listed as a doubt."}, "known_errors": ["This sort of step missed our check against measurements. Against 4 measured apparent activation energies, of silanes with silica's OH and of water with Al–CH₃, with zero-point terms added, r²SCAN+rVV10 was off by 0.27 eV on average (31% of their mean size), and too low in 2. On the same structures the error was 0.26 eV (30%) in HSE06-D3(BJ), 0.28 eV (33%) in rev-vdW-DF2, 0.48 eV (56%) in RPBE. Of 5 differences over 0.3 eV between those cases, r²SCAN+rVV10 had the right sign in 3, and was off by 0.45 eV (55%) on average. One reference was measured in supercritical CO₂, and one is our slope through two measured rates. No barrier of a metal precursor, or on a nitride, was checked. As a rough test of energies, one molecule's ligand exchanges in r²SCAN+rVV10 released this share of a whole cycle's measured heat, which includes the film's condensation: 72% for Al₂O₃.", "In 97 random steps of this kind, searched with one potential, a second search with twice the tries found a path more than 0.1 eV lower, or one with no barrier, in 16, where barriers averaged 0.9 eV. Three slower ones hadn't ended, and neither search can find a mechanism that wasn't among its routes.", "On our structures, mostly of non-metals, VASP's single points repeated 133 of r²SCAN+rVV10's barriers to 0.008 eV on average (1% of their mean size), and 159 reaction energies to 0.012 eV (1%). A finer k-mesh moved such values by under 0.01 eV on average (under 1%), and by 0.17 eV at most.", "Energies are electronic ones, extrapolated to no smearing, with no zero-point, thermal or entropy terms and no spin–orbit coupling. They hold for this slab and coverage, and the slab's size wasn't varied for this case."], "reacting_bonds": {"site_and_mechanism": "at an OH bonded to one Ti, with the proton of a neighbour, an OH bonded to one Ti", "bonds_to_form": ["H121–C132", "Ga127–O123"], "bonds_to_break": ["O116–H121", "Ga127–C132"], "pairs_that_the_search_drew_together": ["H126–O116"], "bonds_free_to_break_or_stay": ["O123–H126"]}, "outcome": "One saddle was found on the path.", "values": [{"quantity": "barrier", "definition": "The energy of the saddle less that of the adsorbed complex. The path itself starts 0.04 eV above the latter, and no barrier between those two was calculated.", "eV": {"r²SCAN+rVV10": 0.49, "HSE06-D3(BJ)": 0.58, "rev-vdW-DF2": 0.45, "RPBE": 0.54, "ωB97M-V": 0.75}, "agreement": "The slab's 4 methods with dispersion span 0.30 eV, or 61% of r²SCAN+rVV10's value.", "zero_point_term_to_add_eV": {"r²SCAN+rVV10": -0.1}}, {"quantity": "saddle's energy from the gas", "definition": "The energy of the saddle less that of the reactants apart. It's negative where the saddle lies below the gas's level.", "eV": {"r²SCAN+rVV10": -0.45, "HSE06-D3(BJ)": -0.43, "rev-vdW-DF2": -0.28, "RPBE": 0.55, "ωB97M-V": -0.16}, "agreement": "The slab's 4 methods with dispersion agree on the sign, and span 0.29 eV, or 64% of r²SCAN+rVV10's value. RPBE, without dispersion, has the opposite sign to r²SCAN+rVV10.", "zero_point_term_to_add_eV": {"r²SCAN+rVV10": -0.04}}, {"quantity": "reverse barrier", "definition": "The energy of the saddle less that of the path's end.", "eV": {"r²SCAN+rVV10": 1.35, "HSE06-D3(BJ)": 1.36, "rev-vdW-DF2": 1.35, "RPBE": 1.49, "ωB97M-V": 1.56}, "agreement": "The slab's 4 methods with dispersion span 0.21 eV, or 16% of r²SCAN+rVV10's value.", "zero_point_term_to_add_eV": {"r²SCAN+rVV10": -0.11}}, {"quantity": "adsorption energy", "definition": "The energy of the adsorbed complex less that of the reactants apart. It's negative where the gas binds, before it reacts. Only places near the reacting sites were searched.", "eV": {"r²SCAN+rVV10": -0.94, "HSE06-D3(BJ)": -1.01, "rev-vdW-DF2": -0.73, "RPBE": 0.01, "ωB97M-V": -0.91}, "agreement": "The slab's 4 methods with dispersion agree on the sign, and span 0.28 eV, or 30% of r²SCAN+rVV10's value.", "zero_point_term_to_add_eV": {"r²SCAN+rVV10": 0.06}}, {"quantity": "reaction energy", "definition": "The energy of the products apart less that of the reactants apart. It's negative where the step releases energy. The surface after was relaxed from this path's end, and may not be in its lowest form.", "eV": {"r²SCAN+rVV10": -1.57, "HSE06-D3(BJ)": -1.58, "rev-vdW-DF2": -1.48, "RPBE": -1.08, "ωB97M-V": -1.5}, "agreement": "The slab's 4 methods with dispersion agree on the sign, and span 0.10 eV, or 6% of r²SCAN+rVV10's value. RPBE, without dispersion, has the same sign as r²SCAN+rVV10.", "zero_point_term_to_add_eV": {"r²SCAN+rVV10": 0.04}}, {"quantity": "reaction energy to the lowest product found", "definition": "The same equation's energy, to the lowest product of a separate search over sites and conformers, which a learned potential proposed and DFT relaxed. No path to that product was calculated. This case's series take this value. Its route or site, before it relaxed: at an OH bonded to one Ti, with the proton of a neighbour, an OH bonded to one Ti. In it O117 is bonded to Ti107 and Ga127; O118 is bonded to H125, Ti104 and Ga127; Ga127 is bonded to C136, C132, O117 and O118.", "eV": {"r²SCAN+rVV10": -2.17, "HSE06-D3(BJ)": -2.11, "rev-vdW-DF2": -1.97, "RPBE": -1.34, "ωB97M-V": -2.08}, "agreement": "The slab's 4 methods with dispersion agree on the sign, and span 0.20 eV, or 9% of r²SCAN+rVV10's value. RPBE, without dispersion, has the same sign as r²SCAN+rVV10."}, {"quantity": "reaction energy before anything leaves", "definition": "The energy of the path's end less that of the reactants apart.", "eV": {"r²SCAN+rVV10": -1.8, "HSE06-D3(BJ)": -1.78, "rev-vdW-DF2": -1.64, "RPBE": -0.93, "ωB97M-V": -1.72}, "agreement": "The slab's 4 methods with dispersion agree on the sign, and span 0.16 eV, or 9% of r²SCAN+rVV10's value. RPBE, without dispersion, has the same sign as r²SCAN+rVV10.", "zero_point_term_to_add_eV": {"r²SCAN+rVV10": 0.07}}, {"quantity": "desorption energy of what leaves", "definition": "The energy of the products apart less that of the path's end. It includes the surface's relaxation afterwards, and no barrier to it was searched for.", "eV": {"r²SCAN+rVV10": 0.23, "HSE06-D3(BJ)": 0.2, "rev-vdW-DF2": 0.15, "RPBE": -0.15, "ωB97M-V": 0.22}, "agreement": "The slab's 4 methods with dispersion agree on the sign, and span 0.08 eV, or 35% of r²SCAN+rVV10's value. RPBE, without dispersion, has the opposite sign to r²SCAN+rVV10.", "zero_point_term_to_add_eV": {"r²SCAN+rVV10": -0.04}}], "rate_constants": {"about": "log₁₀ of rates in s⁻¹ over one saddle at one site, by harmonic transition-state theory. Each takes its method's energies, and r²SCAN+rVV10's quantum vibrations of the atoms that the zero-point terms cover, with those under 50 cm⁻¹ raised to that. The spread is that of the methods with dispersion. It isn't the whole error, since tunnelling, other paths, anharmonic motion and the other atoms' entropy are left out. None is given where a barrier is too low for the theory, or from a molecule that the method binds by under 3kT. They haven't been checked against measurements, and aren't rates of growth or etching.", "tables": [{"of": "From the gas over the saddle. It's for a free site and an ideal gas at 1 Torr, and holds while adsorbed molecules mostly desorb again. None is given where they would mostly fill the site.", "rates": [{"celsius": 100, "log10_per_second": {"r²SCAN+rVV10": null, "HSE06-D3(BJ)": null, "rev-vdW-DF2": 3.4, "RPBE": -7.9, "ωB97M-V": 1.7}}, {"celsius": 200, "log10_per_second": {"r²SCAN+rVV10": 4.3, "HSE06-D3(BJ)": 4.0, "rev-vdW-DF2": 2.5, "RPBE": -6.4, "ωB97M-V": 1.2}, "spread_in_decades": 3.1}, {"celsius": 300, "log10_per_second": {"r²SCAN+rVV10": 3.4, "HSE06-D3(BJ)": 3.2, "rev-vdW-DF2": 1.9, "RPBE": -5.4, "ωB97M-V": 0.8}, "spread_in_decades": 2.6}, {"celsius": 400, "log10_per_second": {"r²SCAN+rVV10": 2.8, "HSE06-D3(BJ)": 2.6, "rev-vdW-DF2": 1.5, "RPBE": -4.7, "ωB97M-V": 0.6}, "spread_in_decades": 2.2}]}, {"of": "From the adsorbed complex over the saddle. The molecule can desorb instead, so this doesn't rank gases by how readily they react.", "rates": [{"celsius": 100, "log10_per_second": {"r²SCAN+rVV10": 7.2, "HSE06-D3(BJ)": 5.9, "rev-vdW-DF2": 7.8, "RPBE": null, "ωB97M-V": 3.6}, "spread_in_decades": 4.2}, {"celsius": 200, "log10_per_second": {"r²SCAN+rVV10": 8.3, "HSE06-D3(BJ)": 7.3, "rev-vdW-DF2": 8.7, "RPBE": null, "ωB97M-V": 5.5}, "spread_in_decades": 3.2}, {"celsius": 300, "log10_per_second": {"r²SCAN+rVV10": 9.0, "HSE06-D3(BJ)": 8.2, "rev-vdW-DF2": 9.4, "RPBE": null, "ωB97M-V": 6.7}, "spread_in_decades": 2.7}, {"celsius": 400, "log10_per_second": {"r²SCAN+rVV10": 9.5, "HSE06-D3(BJ)": 8.8, "rev-vdW-DF2": 9.8, "RPBE": null, "ωB97M-V": 7.5}, "spread_in_decades": 2.3}]}, {"of": "Backwards from the path's end over the saddle. The molecule can desorb instead, so this doesn't rank gases by how readily they react.", "rates": [{"celsius": 100, "log10_per_second": {"r²SCAN+rVV10": -6.2, "HSE06-D3(BJ)": -6.2, "rev-vdW-DF2": -6.2, "RPBE": null, "ωB97M-V": -9.1}, "spread_in_decades": 2.9}, {"celsius": 200, "log10_per_second": {"r²SCAN+rVV10": -2.8, "HSE06-D3(BJ)": -2.8, "rev-vdW-DF2": null, "RPBE": null, "ωB97M-V": -5.1}}, {"celsius": 300, "log10_per_second": {"r²SCAN+rVV10": -0.5, "HSE06-D3(BJ)": -0.6, "rev-vdW-DF2": null, "RPBE": null, "ωB97M-V": -2.4}}, {"celsius": 400, "log10_per_second": {"r²SCAN+rVV10": 1.0, "HSE06-D3(BJ)": null, "rev-vdW-DF2": null, "RPBE": null, "ωB97M-V": -0.6}}]}]}, "states": {"about": "All of these are r²SCAN+rVV10's, unless a key names another method. An atom's number is its place in the cell, and a bonded neighbour is any atom within about 1.3 times the sum of the covalent radii, which at a saddle can be a mere contact. Energies count from the surface before the step, with any arriving gas far away. An imaginary wavenumber is from DFT's curvature along a direction that the optimiser's model gave, so its size is a lower limit. Stiff vibrations are the harmonic ones above 1300 cm⁻¹, of the atoms around the reacting bonds alone. A slab's gap and edges are those of the whole thin slab at its k-points, surface states and underside included, so they aren't the material's own. Those points omit Γ, so they can overstate even the slab's gap, and serve only to compare states. Where a molecule has no bound empty level, its LUMO is a state of its box. The dipole is the whole cell's, and is positive where its positive end is on top.", "in_order": [{"state": "the surface before the step", "is": "a minimum", "lengths_Å": {"O116–H121": 1.0, "H126–O116": 3.07, "O123–H126": 0.96}, "stiff_vibrations_per_cm": [2999, 3817], "bonded_neighbours_Å": {"O116": "H121 1.00, Ti105 1.77", "H121": "O116 1.00", "O123": "H126 0.96, Ti106 1.85", "H126": "O123 0.96"}, "bader_charges_e": {"O116": -1.17, "H121": 0.66, "O123": -1.17, "H126": 0.61}, "gap_eV": {"r²SCAN+rVV10": 3.1, "HSE06-D3(BJ)": 4.25}, "band_edges_from_the_vacuum_eV": {"r²SCAN+rVV10": {"highest_filled": -8.0, "lowest_empty": -4.9}, "HSE06-D3(BJ)": {"highest_filled": -8.79, "lowest_empty": -4.54}}, "dipole_e_Å": 0.01}, {"state": "the arriving gas", "is": "a molecule of GaC₃H₉", "lengths_Å": {"Ga127–C132": 1.96}, "bonded_neighbours_Å": {"Ga127": "C128 1.96, C136 1.96, C132 1.96", "C132": "H134 1.09, H135 1.09, H133 1.09, Ga127 1.96"}, "bader_charges_e": {"Ga127": 1.31, "C132": -0.41}, "homo_lumo_gap_eV": {"r²SCAN+rVV10": 5.44, "HSE06-D3(BJ)": 6.18}}, {"state": "the adsorbed complex", "is": "a minimum off the path, the lowest that was found with the gas whole, which may lie at another site", "energy_eV": -0.94, "lengths_Å": {"Ga127–C132": 1.98, "Ga127–O117": 2.13, "Ga127–Ti107": 3.59}, "bonded_neighbours_Å": {"Ti107": "O114 1.78, O117 1.82, O95 1.96, O99 1.96, O88 2.00", "O117": "H120 1.01, Ti107 1.82, Ga127 2.13", "Ga127": "C136 1.98, C128 1.98, C132 1.98, O117 2.13", "C132": "H134 1.09, H133 1.09, H135 1.10, Ga127 1.98"}, "bader_charges_e": {"Ti107": 2.31, "O117": -1.22, "Ga127": 1.4, "C132": -0.42, "sum over the atoms from the gas": -0.01}, "gap_eV": {"r²SCAN+rVV10": 1.46, "HSE06-D3(BJ)": 2.37}, "dipole_e_Å": -0.03, "other_bonds_since_the_reactants": "O117–Ga127 formed"}, {"state": "the path's start", "is": "a minimum", "energy_eV": -0.89, "lengths_Å": {"H121–C132": 2.44, "Ga127–O123": 2.16, "O116–H121": 0.97, "Ga127–C132": 1.98, "H126–O116": 1.53, "O123–H126": 1.01}}, {"state": "the saddle", "is": "a saddle", "energy_eV": -0.45, "lengths_Å": {"H121–C132": 1.44, "Ga127–O123": 2.03, "O116–H121": 1.19, "Ga127–C132": 2.15, "H126–O116": 1.46, "O123–H126": 1.03}, "angles_deg": {"O116–H121–C132": 169, "Ga127–C132–H121": 75, "C132–Ga127–O123": 103, "H126–O123–Ga127": 98}, "imaginary_wavenumber_per_cm": 973, "bonded_neighbours_Å": {"O116": "H121 1.19, Ti105 1.76", "H121": "O116 1.19", "O123": "H126 1.03, Ti106 1.84, Ga127 2.03", "H126": "O123 1.03", "Ga127": "C128 1.95, C136 1.96, C132 2.15, O123 2.03", "C132": "H135 1.09, H134 1.10, H133 1.10, Ga127 2.15"}, "bader_charges_e": {"O116": -1.13, "H121": 0.5, "O123": -1.24, "H126": 0.64, "Ga127": 1.44, "C132": -0.49}, "gap_eV": {"r²SCAN+rVV10": 2.04, "HSE06-D3(BJ)": 2.95}, "dipole_e_Å": 0.21}, {"state": "the path's end", "is": "a minimum", "energy_eV": -1.8, "lengths_Å": {"H121–C132": 1.09, "Ga127–O123": 1.88, "O116–H121": 2.51, "Ga127–C132": 3.03, "H126–O116": 1.0, "O123–H126": 1.59}, "bonded_neighbours_Å": {"O116": "H126 1.00, Ti105 1.77", "H121": "C132 1.09", "O123": "Ti106 1.79, Ga127 1.88", "H126": "O116 1.00", "Ga127": "O123 1.88, C128 1.93, C136 1.94", "C132": "H135 1.09, H134 1.09, H133 1.09, H121 1.09"}, "bader_charges_e": {"O116": -1.15, "H121": 0.01, "O123": -1.2, "H126": 0.65, "Ga127": 1.45, "C132": -0.02}, "gap_eV": {"r²SCAN+rVV10": 2.74, "HSE06-D3(BJ)": 3.68}, "dipole_e_Å": 0.42}, {"state": "the surface after the step", "is": "a minimum", "lengths_Å": {"Ga127–O123": 1.87, "H126–O116": 0.99, "O123–H126": 1.6}, "bonded_neighbours_Å": {"O116": "H126 0.99, Ti105 1.77", "O123": "Ti106 1.79, Ga127 1.87", "H126": "O116 0.99", "Ga127": "O123 1.87, C128 1.93, C136 1.93"}, "bader_charges_e": {"O116": -1.15, "O123": -1.21, "H126": 0.64, "Ga127": 1.44}, "gap_eV": {"r²SCAN+rVV10": 2.79, "HSE06-D3(BJ)": 3.73}, "band_edges_from_the_vacuum_eV": {"r²SCAN+rVV10": {"highest_filled": -7.15, "lowest_empty": -4.36}, "HSE06-D3(BJ)": {"highest_filled": -7.73, "lowest_empty": -4.0}}, "dipole_e_Å": 0.39}, {"state": "the leaving gas", "is": "a molecule of CH₄", "lengths_Å": {"H121–C132": 1.09}, "bonded_neighbours_Å": {"H121": "C132 1.09", "C132": "H135 1.09, H121 1.09, H133 1.09, H134 1.09"}, "bader_charges_e": {"H121": 0.0, "C132": 0.02}, "homo_lumo_gap_eV": {"r²SCAN+rVV10": 9.74, "HSE06-D3(BJ)": 10.18}}]}, "structures": {"about": "Positions in Å of the reacting groups and the atoms that hold them, with the vacuum along +z. The slab is periodic in its plane, so two bonded atoms may be printed a cell apart. The minima and saddles are r²SCAN+rVV10's.", "the path's start": "Ti105 -0.01 6.05 15.51; Ti106 -0.01 1.39 15.49; O116 -0.02 4.96 16.99; H121 0.46 5.15 17.81; O123 -0.01 2.42 16.98; H126 -0.05 3.43 16.97; Ga127 0.22 1.90 19.06; C128 1.33 0.28 18.99; H129 0.75 -0.61 18.74; H130 1.80 0.12 19.97; H131 2.14 0.38 18.26; C132 1.07 3.61 19.61; H133 1.57 3.50 20.58; H134 0.35 4.42 19.72; H135 1.85 3.90 18.90; C136 -1.73 1.71 19.38; H137 -2.23 2.68 19.23; H138 -2.13 0.95 18.70; H139 -1.97 1.38 20.39", "the saddle": "Ti105 -0.01 6.06 15.56; Ti106 -0.01 1.39 15.47; O116 -0.03 4.98 16.94; H121 0.50 4.68 17.96; O123 -0.08 2.53 16.91; H126 -0.17 3.54 16.72; Ga127 0.22 2.66 18.91; C128 1.46 1.20 19.29; H129 1.05 0.26 18.90; H130 1.61 1.08 20.36; H131 2.42 1.38 18.81; C132 1.33 4.49 19.12; H133 1.33 4.16 20.16; H134 1.11 5.56 19.21; H135 2.35 4.37 18.74; C136 -1.61 2.94 19.54; H137 -2.10 3.75 18.99; H138 -2.21 2.02 19.46; H139 -1.63 3.22 20.60", "the path's end": "Ti105 -0.01 6.03 15.54; Ti106 0.00 1.36 15.51; O116 -0.04 4.96 16.94; H121 1.58 4.12 18.68; O123 -0.11 2.37 16.98; H126 -0.08 3.96 16.93; Ga127 0.13 1.91 18.79; C128 1.52 0.61 19.06; H129 1.20 -0.35 18.65; H130 1.76 0.49 20.11; H131 2.42 0.93 18.52; C132 2.16 4.02 19.59; H133 1.54 3.69 20.42; H134 2.56 5.00 19.83; H135 2.98 3.32 19.43; C136 -1.30 2.80 19.74; H137 -1.41 3.82 19.36; H138 -2.24 2.28 19.56; H139 -1.12 2.84 20.81"}, "run_times": ["search for the step's paths with the learned potential PET-MAD and D3(BJ) (139 atoms): 5,922 s on 16 vCPUs (AMD EPYC).", "first guesses at the step's saddles with the learned potential PET-MAD and D3(BJ) (139 atoms): 383 s on 16 vCPUs (Intel Xeon).", "searches for saddles and their ends with a learned potential, and not DFT, 3 runs (139 atoms): 48 to 197 s each on one shared H100.", "turning groups about their bonds, with no energies: 2 s on 4 vCPUs (Intel Xeon).", "relaxations with a learned potential, and not DFT, 2 runs (134 to 139 atoms): 44 to 45 s each on one shared H100.", "checks of the proposed structures with the learned potential PET-MAD and D3(BJ), 2 runs (139 atoms): 137 to 376 s each on 8 vCPUs (AMD EPYC, Intel Xeon).", "r²SCAN+rVV10 relaxation in our DFT code, with the learned potential PET-MAD choosing the steps, 13 runs (126 to 139 atoms): 74 to 421 s each on 16 vCPUs (AMD EPYC, Intel Xeon).", "r²SCAN+rVV10 single point in our DFT code, with a search for lower electronic states, 16 runs (126 to 139 atoms): 214 to 1,484 s each on 16 vCPUs (AMD EPYC, AMD EPYC 9755, Intel Xeon, Intel Xeon Platinum 8375C).", "r²SCAN+rVV10 relaxation of a molecule in our DFT code, with the learned potential PET-MAD choosing the steps, 3 runs (5 to 13 atoms): 16 to 47 s each on 8 vCPUs (AMD EPYC, Intel Xeon).", "r²SCAN+rVV10 single point of a molecule in our DFT code, with a search for lower electronic states, 3 runs (5 to 13 atoms): 24 to 51 s each on 8 vCPUs (AMD EPYC, Intel Xeon).", "r²SCAN+rVV10 search for saddles and their ends in our DFT code, with the learned potential PET-MAD choosing the steps (139 atoms): 3,171 s on 16 vCPUs (AMD EPYC).", "search for the lowest product with the learned potential PET-MAD and D3(BJ) (139 atoms): 901 s on 16 vCPUs (AMD EPYC).", "rev-vdW-DF2 single point in our DFT code, with a search for lower electronic states, 2 runs (126 to 134 atoms): 97 to 143 s each on 16 vCPUs (AMD EPYC, Intel Xeon).", "RPBE single point in our DFT code, with a search for lower electronic states, 2 runs (126 to 134 atoms): 88 to 211 s each on 16 vCPUs (AMD EPYC, Intel Xeon).", "HSE06-D3(BJ) single point in our DFT code, with a search for lower electronic states (134 atoms): 39 s on one H100.", "ωB97M-V single point in our DFT code, with a search for lower electronic states (134 atoms): 101 s on one H100.", "rev-vdW-DF2 single point of a molecule in our DFT code, with a search for lower electronic states, 2 runs (5 to 13 atoms): 19 to 20 s each on 8 vCPUs (AMD EPYC).", "RPBE single point of a molecule in our DFT code, with a search for lower electronic states, 2 runs (5 to 13 atoms): 10 to 11 s each on 8 vCPUs (AMD EPYC).", "HSE06-D3(BJ) single point of a molecule in our DFT code, with a search for lower electronic states, 2 runs (5 to 13 atoms): 17 to 38 s each on 8 vCPUs (AMD EPYC).", "ωB97M-V single point of a molecule in our DFT code, with a search for lower electronic states, 2 runs (5 to 13 atoms): 50 to 98 s each on 8 vCPUs (AMD EPYC).", "HSE06-D3(BJ) single point in our DFT code, with a search for lower electronic states (126 atoms): 38 s on one H200.", "ωB97M-V single point in our DFT code, with a search for lower electronic states (126 atoms): 80 s on one H200.", "rev-vdW-DF2 single points on 4 structures in our DFT code, with a search for lower electronic states (139 atoms): 1,004 s on 16 vCPUs (AMD EPYC).", "RPBE single points on 4 structures in our DFT code, with a search for lower electronic states (139 atoms): 939 s on 16 vCPUs (AMD EPYC 9755).", "HSE06-D3(BJ) single points on 4 structures in our DFT code, with a search for lower electronic states (139 atoms): 151 s on one H100.", "ωB97M-V single points on 4 structures in our DFT code, with a search for lower electronic states (139 atoms): 390 s on one H100.", "r²SCAN+rVV10 force constants by finite differences in our DFT code, 5 runs (126 to 139 atoms): 865 to 4,678 s each on 16 vCPUs (AMD EPYC, AMD EPYC 9755, Intel Xeon).", "r²SCAN+rVV10 force constants by finite differences in our DFT code, 2 runs (5 to 13 atoms): 90 to 386 s each on 8 vCPUs (AMD EPYC)."]}